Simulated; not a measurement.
{"formula": "Hf2Zr3Cu3", "space_group": "Immm", "property": "magnetic ground state among collinear orders", "method": {"name": "r²SCAN", "program": "dft", "known_error": "On metals with no moment on V to Ni or in an f shell in our tests, it told rightly whether a magnet has a net moment or is an antiferromagnet in 4 of 7, gave moments to 7 of 18 that have no magnetic order, and made weak magnets' moments several times too large. Its competing phases and elements may have used any of our builds. Put on one zero, their energies agreed within 0.13 meV per atom in nine of ten, but about one magnetic run in fifty ended in another state."}, "notes": ["The moments are spins alone, and a site's is that within a sphere whose radius is about 0.4 of its atom's shortest bond.", "A label such as Zr1 counts that element's sites, in the structure's order.", "The values with spin–orbit coupling rest on a further run, with no atom moved and the spins started along c. All the others leave it out."], "caution": "Some of these results are doubtful; see the notes after them.", "values": {"magnetic_order": "ferromagnetic", "kind_of_order_is_decided_in_this_method": false, "net_moment_μB_per_formula_unit": 1.73, "magnetisation_T": 0.14, "site_moments_μB": {"Zr1": 0.37, "Zr2": 0.27, "Cu1": 0.08, "Cu2": 0.06}, "spin_polarisation_at_fermi_level_percent": -20, "with_spin_orbit": {"sizes_of_spin_moments_μB": {"Zr": {"from": 0.26, "to": 0.38}}, "net_spin_moment_μB_per_formula_unit": 1.73}, "without_it_on_the_same_k_points": {"sizes_of_spin_moments_μB": {"Zr": {"from": 0.26, "to": 0.38}}, "net_spin_moment_μB_per_formula_unit": 1.73}, "list_of_orders": [{"order": "parallel spins", "energy_meV_per_magnetic_atom": 0}, {"order": "spins opposed in none of the Zr1–Zr1 pairs at 3.22 Å, none at 4.81 Å and all of the Zr2–Zr2 pairs at 5.73 Å", "energy_meV_per_magnetic_atom": 0.4}, {"order": "spins opposed in none of the Zr1–Zr1 pairs at 3.22 Å, half at 4.81 Å and none of the Zr2–Zr2 pairs at 5.73 Å (0.3 μB on only 2/3 of the Zr)", "energy_meV_per_magnetic_atom": 6.9}, {"order": "spins opposed in all of the Zr1–Zr1 pairs at 3.22 Å, none at 4.81 Å and half of the Zr2–Zr2 pairs at 5.73 Å (0.2 μB on only 1/3 of the Zr)", "energy_meV_per_magnetic_atom": 16.8}]}, "structure": {"cell": {"a": 3.222, "b": 4.807, "c": 19.235}, "sites": [["Hf", "4i", 0, 0, 0.2297], ["Zr", "2a", 0, 0, 0], ["Zr", "4j", 0.5, 0, 0.3787], ["Cu", "2c", 0.5, 0.5, 0], ["Cu", "4j", 0.5, 0, 0.1153]], "relaxed_in": "r²SCAN", "starting_structure": "a calculated one from the Alexandria database"}, "ground_state": {"method": "r²SCAN", "program": "dft", "energy_above_hull_meV_per_atom": 88}, "notes_on_the_results": {"notes": ["By their coarse meshes of k-points, the list's energies can be several meV off.", "The polarisation is averaged over about 0.1 eV, and is negative since it favours the minority spin.", "The magnetic order is undecided, since the lowest states are too close to rank with confidence. One of them has opposed spins and no net moment, and the values are for another. DFT often gives a metal weak moments that the real one lacks, so this one's may not be real.", "This is the lowest state found from 13 collinear starts. The list's distances and energies, per Zr, are from rougher runs with fewer k-points, on the structure relaxed from parallel spins. With the two compared states relaxed and with the full k-points, the best other state lies 1.0 meV per Zr higher. The list leaves out further states, from +15.5 up."]}}